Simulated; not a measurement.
{"formula": "Cs2MgI3Br", "space_group": "Immm", "property": "electric field gradients and quadrupole couplings", "method": {"name": "r²SCAN+rVV10", "program": "dft", "known_error": "In our tests on 74 crystals, 83 quadrupole couplings of various elements lay typically 10% from the measured ones, and within 25% four times in five, though small ones can be far off."}, "notes": ["The gradients are for atoms at rest. Vzz is the tensor's principal value of largest size. A coupling is the size of eQVzz/h, for the isotope's tabulated quadrupole moment Q (Stone, IAEA, INDC(NDS)-0833, 2021). A site's number counts its element's sites in the structure's order.", "Spin–orbit coupling is left out, which can move the gradients at and beside I. In our tests it moved some heavy elements' by next to nothing, and Bi's in Bi₂Se₃ by over half.", "The remaining notes are on the crystal's structure and ground state.", "The gap of a halide in r²SCAN+rVV10 is typically 25 to 35% too narrow, by our tests.", "With spin–orbit coupling a gap in r²SCAN+rVV10 is usually too narrow, so it needn't be nearer the real one than the gap without."], "caution": "Some of these results are doubtful; see the notes after them.", "values": {"sites": {"Cs": {"Vzz_1e21_V_per_m2": -0.063, "asymmetry": 0.12, "isotope": "133Cs", "quadrupole_coupling_size_MHz": 0.0052, "highest_NQR_line_MHz": 0.0011}, "Mg": {"Vzz_1e21_V_per_m2": 0.3, "asymmetry": 0.98, "isotope": "25Mg", "quadrupole_coupling_size_MHz": 1.43, "highest_NQR_line_MHz": 0.379}, "I1": {"Vzz_1e21_V_per_m2": 27.2, "asymmetry": 0.03, "isotope": "127I", "quadrupole_coupling_size_MHz": 453, "highest_NQR_line_MHz": 136}, "I2": {"Vzz_1e21_V_per_m2": 16.5, "asymmetry": 0.14, "isotope": "127I", "quadrupole_coupling_size_MHz": 275, "highest_NQR_line_MHz": 82.0}, "Br": {"Vzz_1e21_V_per_m2": 20.3, "asymmetry": 0.12, "Vzz_axis": "along a (towards a neighbouring Mg)", "isotope": "79Br", "quadrupole_coupling_size_MHz": 152, "highest_NQR_line_MHz": 76.0}}}, "structure": {"cell": {"a": 5.401, "b": 5.791, "c": 18.826}, "sites": [["Cs", "4i", 0, 0, 0.3588], ["Mg", "2a", 0, 0, 0], ["I", "2d", 0.5, 0, 0.5], ["I", "4i", 0, 0, 0.1563], ["Br", "2b", 0, 0.5, 0.5]], "relaxed_in": "r²SCAN+rVV10", "starting_structure": "a calculated one from the Alexandria database"}, "ground_state": {"method": "r²SCAN+rVV10", "program": "dft", "energy_above_hull_meV_per_atom": 21, "magnetic_order": "none"}, "notes_on_the_results": {"notes": ["By Löwdin's projections, Br's p orbital along the axis of Vzz holds 1.84 electrons, and the two across it 1.90 each on average. These counts move charge from anions to cations, so they compare only between sites with like neighbours, and to about 0.03 electron. In our tests an imbalance of under 0.2 electron followed the gradient poorly.", "Where the asymmetry is near 1, Vzz's sign and axis say little."]}, "run_times": {"this_property": ["r²SCAN+rVV10 single point with electric field gradients (7 atoms, 147 k-points): 29 s on 4 vCPUs (Intel Xeon).", "r²SCAN+rVV10 single point (7 atoms, 147 k-points): 40 s on 4 vCPUs (Intel Xeon).", "Together these used 4.6 vCPU-minutes."]}}